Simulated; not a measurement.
{"formula": "BaCuP", "space_group": "P6_3/mmc", "property": "Seebeck coefficient against doping and temperature", "of": {"carriers": "holes"}, "method": {"name": "Boltzmann equation at a constant relaxation time, on HSE06's bands with spin–orbit coupling, as our own script fitted them to its levels and r²SCAN's", "program": "The DFT code and BoltzTraP2 26.3.1", "known_error": "In our tests on five undoped semimetals at 300 K, it had the wrong sign in two, and missed the measured coefficients by 8 to 79 μV/K, while it gave another, Fe₂VAl, a false gap of about 1 eV. In later tests with the DFT code on ScAs and WSi₂, whose bands overlap by over 1 eV, it had the right signs, and missed their small coefficients by up to 7 μV/K. Our only test on a doped crystal whose bands overlap by over 0.1 eV in r²SCAN was Cu₃SbSe₄, which is really a semiconductor, and there it missed measured coefficients by up to 370 μV/K. Our checks add no k-points between the lines that a note describes, so a value can occasionally be off by several times what they show, above all where many bands cross near an edge, as in a supercell."}, "notes": ["Each mass is that of one parabolic band with as many holes and the same conductivity or Seebeck coefficient. Those are of the holes alone, and count the undoped crystal's own among them.", "The values without an axis are for grains of all orientations side by side.", "While one sign of carrier conducts, the coefficient depends on how the relaxation time changes with energy, and not on its length. The second set of values has scattering in proportion to the density of states, which in doped crystals missed measurements by more, nearly always falling short, and sometimes had the wrong sign. Among undoped semimetals it had the measured sign in CoSi, NbP, NbAs, TaAs and ScAs, but on r²SCAN's bands not in Fe₂VAl.", "Doping only moves the Fermi level in the static crystal's bands, which is crude at 10²¹ per cm³. Phonon drag and polarons are left out, and whether the crystal can be so doped or so heated isn't calculated."], "caution": "Some of these results are doubtful; see the notes after them.", "structure": {"cell": {"a": 4.189, "c": 9.21}, "sites": [["Ba", "2a", 0, 0, 0], ["Cu", "2c", "1/3", "2/3", 0.25], ["P", "2d", "1/3", "2/3", 0.75]], "relaxed_in": "r²SCAN", "starting_structure": "a calculated one from the Materials Project"}, "values": {"net_doping_per_cm3": [1e+18, 1e+19, 1e+20, 1e+21], "seebeck_coefficient_microvolt_per_K": {"300 K": [16, 72, 72, 20], "600 K": [16, 38, 108, 44], "900 K": [13, 24, 96, 69]}, "seebeck_coefficient_with_scattering_by_density_of_states_microvolt_per_K": {"300 K": [54, 74, 40, -11], "600 K": [52, 60, 64, -12], "900 K": [45, 48, 61, -3]}, "seebeck_coefficient_by_axis_microvolt_per_K": {"a": {"300 K": [43, 92, 72, 21], "600 K": [44, 64, 114, 46], "900 K": [41, 51, 110, 71]}, "c": {"300 K": [-115, -53, 63, null], "600 K": [-125, -108, 54, null], "900 K": [-132, -125, -31, null]}}, "conductivity_over_relaxation_time_1e18_per_ohm_m_s": {"300 K": [1.9, 2.1, 9.6, 52], "600 K": [5.0, 5.1, 9.7, 51], "900 K": [8.8, 8.9, 11, 50]}, "conductivity_over_relaxation_time_by_axis_1e18_per_ohm_m_s": {"a": {"300 K": [2.3, 2.7, 13, 73], "600 K": [6.2, 6.4, 13, 72], "900 K": [11, 11, 15, 71]}, "c": {"300 K": [0.96, 0.85, 2.4, null], "600 K": [2.5, 2.3, 2.5, null], "900 K": [4.3, 4.1, 3.5, null]}}, "undoped_seebeck_coefficient_microvolt_per_K": {"300 K": 9, "600 K": 13, "900 K": 12}, "undoped_seebeck_coefficient_with_scattering_by_density_of_states_microvolt_per_K": {"300 K": 50, "600 K": 51, "900 K": 44}, "undoped_seebeck_coefficient_by_axis_microvolt_per_K": {"a": {"300 K": 36, "600 K": 42, "900 K": 40}, "c": {"300 K": -120, "600 K": -127, "900 K": -133}}, "undoped_conductivity_over_relaxation_time_1e18_per_ohm_m_s": {"300 K": 1.9, "600 K": 5.0, "900 K": 8.8}, "undoped_conductivity_over_relaxation_time_by_axis_1e18_per_ohm_m_s": {"a": {"300 K": 2.3, "600 K": 6.2, "900 K": 11}, "c": {"300 K": 0.99, "600 K": 2.5, "900 K": 4.3}}, "undoped_carriers_of_each_sign_per_cm3": {"300 K": 1e+19, "600 K": 3e+19, "900 K": 6e+19}, "fermi_level_below_the_valence_band_top_eV": {"300 K": [0.03, 0.04, 0.15, 0.51], "600 K": [0.03, 0.04, 0.14, 0.49], "900 K": [0.04, 0.05, 0.12, 0.47]}, "conductivity_mass_in_electron_masses": {"300 K": [0.28, 0.28, 0.3, 0.55], "600 K": [0.3, 0.3, 0.31, 0.55], "900 K": [0.33, 0.33, 0.35, 0.56]}, "seebeck_mass_in_electron_masses": {"300 K": [0.52, 0.52, 0.54, 0.67], "600 K": [0.53, 0.53, 0.54, 0.74], "900 K": [0.55, 0.55, 0.56, 0.79]}, "highest_power_factor_over_relaxation_time_1e10_W_per_m_K2_s": {"300 K": 5.2, "600 K": 13, "900 K": 24}, "doping_at_that_power_factor_per_cm3": {"300 K": 7e+19, "600 K": 2e+20, "900 K": 1e+21}, "seebeck_coefficient_at_that_power_factor_microvolt_per_K": {"300 K": 89, "600 K": 93, "900 K": 69}, "with_a_coefficient_of_at_least_100_microvolt_per_K": {"highest_power_factor_over_relaxation_time_1e10_W_per_m_K2_s": {"300 K": 5.0, "600 K": 13, "900 K": 21}, "doping_at_that_power_factor_per_cm3": {"300 K": 5e+19, "600 K": 1e+20, "900 K": 3e+20}, "seebeck_coefficient_at_that_power_factor_microvolt_per_K": {"300 K": 101, "600 K": 100, "900 K": 100}}, "overlap_of_these_bands_eV": 0.02}, "ground_state": {"method": "r²SCAN", "program": "dft", "energy_above_hull_meV_per_atom": 0, "magnetic_order": "none"}, "notes_on_the_results": {"notes": ["The bands are r²SCAN's, corrected by a fit to HSE06's own levels at 46 k-points. Near the edges the fit misses a point that is left out of it by about 1 meV, on average.", "The bands have an overlap of 0.02 eV, against an overlap of 0.45 eV in r²SCAN with spin–orbit coupling. A narrow gap or an overlap can change much with the method, and these results with it.", "Within 0.3 eV of their top, the valence bands have maxima at Γ (one valley) and at Γ (one valley, 0.02 eV lower).", "The sums count the calculated bands' states within 1.2 eV of the band edges, with BoltzTraP2's limit on the Fermi function's argument (fd._FD_XMAX) set to 60. For the second set, our script finds the mean squared velocity at each energy in bins of 0.005 meV, on up to eight randomly shifted k-meshes.", "BoltzTraP2 interpolated the bands from 238 k-points that symmetry leaves distinct, and misses further points near the edges by about 2 meV. The crystal's lattice planes lie up to 9.2 Å apart, so each k-point near a band edge was put on a line of 16 across the zone, at right angles to those planes. As a check, the sums were repeated with lines of half as many, and with a Fourier series that is smoother from one line to the next, and on a coarser mesh of the interpolated bands, each time with other random shifts. That changes the given tables of Seebeck coefficients and conductivities by 5% or less, with a coefficient's size taken as at least 86 μV/K and at most 500. Any that it changes by over 5%, or doesn't give, is null, as is an axis's coefficient wherever its conductivity is. So is any mass or power factor that rests on one, or itself changes by over 10%, or whose best doping isn't settled.", "If the real crystal has a gap, even HSE06 may leave it too narrow or closed, since the structure was relaxed without one, which can move the bonds that set it.", "The undoped crystal's own electrons and holes change the coefficient by 10 μV/K or more up to 10¹⁹ per cm³ at 300 K, up to 10²⁰ at 600 K and up to 10²⁰ at 900 K, and the second set's often at heavier doping and lower temperature too. Those values hang on the overlap, and on giving electrons and holes the same relaxation time.", "The undoped values hang on the overlap, and the coefficient above all on the assumption that electrons and holes have the same relaxation time.", "The highest power factor is sought among the dopings of 10¹⁷ to 10²¹ per cm³ that give the coefficient the carriers' own sign, and leave the Fermi level within 0.5 eV of the overlap. At 900 K it is still rising at one of those limits. At 300, 600 and 900 K its coefficient is under 100 μV/K in size, so the carriers' own conduction of heat would leave a poor thermoelectric.", "The remaining notes are on the crystal's structure and ground state.", "Learned potentials relaxed some other structures of this formula and put them higher, and DFT didn't calculate them, so one may still be lower."]}, "run_times": {"this_property": ["r²SCAN+SOC single point with band energies, 7 runs (6 atoms, 500 k-points): from 7 s (bands at 10 k-points) to 31 s (bands at 116 k-points) on 16 vCPUs, summing to 2.2 min.", "Gaussian-process model of a hybrid's correction to the bands, 3 runs: 1 to 3 s each on 4 vCPUs (Intel Xeon), summing to 6 s.", "HSE06+SOC single point with band energies, 2 runs (6 atoms, 50 k-points, light settings): 62 s (bands at 16 k-points) and 75 s (bands at 20 k-points) on 16 vCPUs (AMD EPYC).", "BoltzTraP2, band interpolation and Boltzmann transport, 4 runs (6 atoms, 6 bands): from 23 s to 31 s (both of those: 238 irreducible k-points) on 4 vCPUs (AMD EPYC), summing to 1.8 min.", "BoltzTraP2, band interpolation and search for valleys (6 atoms, 6 bands, 128 irreducible k-points): 16 s on 4 vCPUs (AMD EPYC).", "Together these used 81 vCPU-minutes."]}}